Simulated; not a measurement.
{"formula": "YAu2Zn2Ga", "space_group": "P-3m1", "property": "electric field gradients and quadrupole couplings", "method": {"name": "r²SCAN", "program": "dft", "known_error": "These runs use's own PAW data, which differ from the ground state's."}, "notes": ["The gradients are for atoms at rest. Vzz is the tensor's principal value of largest size. A coupling is the size of eQVzz/h, for the isotope's tabulated quadrupole moment Q (Stone, IAEA, INDC(NDS)-0833, 2021).", "Spin–orbit coupling is left out, which can move the gradients at and beside Au. In our tests it moved some heavy elements' by next to nothing, and Bi's in Bi₂Se₃ by over half."], "caution": "Some of these results are doubtful; see the notes after them.", "values": {"sites": {"Y": {"Vzz_1e21_V_per_m2": -2.81, "asymmetry": 0.0}, "Au": {"Vzz_1e21_V_per_m2": 18.7, "asymmetry": 0.0, "Vzz_axis": "along c (towards a neighbouring Zn)", "isotope": "197Au", "quadrupole_coupling_size_MHz": 248, "highest_NQR_line_MHz": 124}, "Zn": {"Vzz_1e21_V_per_m2": 5.97, "asymmetry": 0.0, "isotope": "67Zn", "quadrupole_coupling_size_MHz": 17.6, "highest_NQR_line_MHz": 5.29}, "Ga": {"Vzz_1e21_V_per_m2": -6.94, "asymmetry": 0.0, "isotope": "69Ga", "quadrupole_coupling_size_MHz": 28.7, "highest_NQR_line_MHz": 14.3}}}, "structure": {"cell": {"a": 4.488, "c": 6.301}, "sites": [["Y", "1a", 0, 0, 0], ["Au", "2d", "1/3", "2/3", 0.2651], ["Zn", "2d", "1/3", "2/3", 0.715], ["Ga", "1b", 0, 0, 0.5]], "relaxed_in": "r²SCAN", "starting_structure": "a calculated one from the Alexandria database"}, "ground_state": {"method": "r²SCAN", "program": "dft", "energy_above_hull_meV_per_atom": 82, "magnetic_order": "none"}, "notes_on_the_results": {"notes": ["By Löwdin's projections in the DFT code, Au's d orbitals hold 9.67 electrons, and dxy + dx²−y² − (dxz + dyz)/2 − dz² is −0.04, with z along the axis of Vzz. These counts move charge from anions to cations, so they compare only between sites with like neighbours, and to about 0.03 electron. A positive imbalance makes Vzz more positive, but uneven p orbitals, which aren't counted, often outweigh it.", "The gradient at Au is less sure than the known error says. Those of linear gold(I) were 11 to 38% too small, and those of square-planar gold(III) up to 1.9 mm/s off, most of all where the measured one is near zero.", "At Y, Zn and Ga, a coarser mesh of k-points may change the gradient by up to a quarter, or by 0.04 × 10²¹ V/m² where it is small."]}, "run_times": {"this_property": ["r²SCAN single point with electric field gradients (6 atoms, 3,888 k-points): 52 s on 4 vCPUs (Intel Xeon).", "r²SCAN single point with electric field gradients on a coarser k-mesh as a check (6 atoms, 1,920 k-points): 90 s on 4 vCPUs (Intel Xeon).", "r²SCAN single point (6 atoms, 972 k-points): 31 s on 4 vCPUs (Intel Xeon).", "Together these used 12 vCPU-minutes."]}}